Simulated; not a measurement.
{"formula": "Na2ZnS2", "space_group": "Ibam", "property": "Seebeck coefficient against doping and temperature", "of": {"carriers": "electrons"}, "method": {"name": "Boltzmann equation at a constant relaxation time, on r²SCAN's bands with spin–orbit coupling", "program": "The DFT code and BoltzTraP2 26.3.1", "known_error": "In our only tests with gaps over 1 eV in r²SCAN, on three oxides and TiCoSb, whose gaps reach 2.2 eV, it fell short of all 14 measured coefficients, typically by a third."}, "notes": ["BoltzTraP2 interpolated the bands from 110 k-points that symmetry leaves distinct, and misses further points near the edges by about 1 meV.", "Each mass is that of one parabolic band with as many electrons and the same conductivity or Seebeck coefficient.", "The values without an axis are for grains of all orientations side by side.", "While one sign of carrier conducts, the coefficient depends on how the relaxation time changes with energy, and not on its length. The second set of values has scattering in proportion to the density of states, which in doped crystals missed measurements by more, nearly always falling short, and sometimes had the wrong sign.", "The highest power factor is sought among the dopings of 10¹⁷ to 10²¹ per cm³ that give the coefficient the carriers' own sign, and leave the Fermi level within 0.5 eV of the gap.", "Doping only moves the Fermi level in the static crystal's bands, which is crude at 10²¹ per cm³. Phonon drag and polarons are left out, and whether the crystal can be so doped or so heated isn't calculated.", "The remaining notes are on the crystal's structure and ground state.", "The gap in r²SCAN is typically 20 to 30% too narrow, by our tests."], "caution": "Some of these results are doubtful; see the notes after them.", "structure": {"cell": {"a": 6.377, "b": 11.155, "c": 5.863}, "sites": [["Na", "8j", 0.1532, 0.3578, 0], ["Zn", "4a", 0, 0, 0.25], ["S", "8j", 0.2136, 0.1116, 0]], "relaxed_in": "r²SCAN", "starting_structure": "a calculated one from the Materials Project"}, "values": {"net_doping_per_cm3": [1e+18, 1e+19, 1e+20, 1e+21], "seebeck_coefficient_microvolt_per_K": {"300 K": [-328, -147, -40, null], "600 K": [-418, -227, -78, null], "900 K": [-472, -278, -112, null]}, "seebeck_coefficient_with_scattering_by_density_of_states_microvolt_per_K": {"300 K": [-278, -108, -20, null], "600 K": [-367, -179, -44, null], "900 K": [-418, -226, -67, null]}, "seebeck_coefficient_by_axis_microvolt_per_K": {"a": {"300 K": [-328, -147, -40, null], "600 K": [-418, -227, -78, null], "900 K": [-472, -278, -112, null]}, "b": {"300 K": [-328, -147, -39, null], "600 K": [-418, -226, -77, null], "900 K": [-472, -278, -111, null]}, "c": {"300 K": [-328, -147, -40, null], "600 K": [-418, -227, -78, null], "900 K": [-472, -278, -112, null]}}, "conductivity_over_relaxation_time_1e18_per_ohm_m_s": {"300 K": [0.1, 0.98, 8.7, null], "600 K": [0.096, 0.94, 8.5, null], "900 K": [0.091, 0.91, 8.3, null]}, "conductivity_over_relaxation_time_by_axis_1e18_per_ohm_m_s": {"a": {"300 K": [0.1, 0.99, 8.8, null], "600 K": [0.097, 0.95, 8.6, null], "900 K": [0.092, 0.91, 8.4, null]}, "b": {"300 K": [0.094, 0.92, 8.2, null], "600 K": [0.09, 0.89, 8.0, null], "900 K": [0.086, 0.85, 7.8, null]}, "c": {"300 K": [0.1, 1.0, 9.1, null], "600 K": [0.1, 0.99, 8.9, null], "900 K": [0.096, 0.95, 8.7, null]}}, "fermi_level_above_the_conduction_band_bottom_eV": {"300 K": [-0.03, 0.05, 0.26, null], "600 K": [-0.12, 0.01, 0.25, null], "900 K": [-0.23, -0.04, 0.24, null]}, "conductivity_mass_in_electron_masses": {"300 K": [0.28, 0.29, 0.32, null], "600 K": [0.29, 0.3, 0.33, null], "900 K": [0.31, 0.31, 0.34, null]}, "seebeck_mass_in_electron_masses": {"300 K": [0.27, 0.28, 0.29, null], "600 K": [0.28, 0.28, 0.29, null], "900 K": [0.28, 0.28, 0.3, null]}, "highest_power_factor_over_relaxation_time_1e10_W_per_m_K2_s": {"300 K": 2.1, "600 K": 5.9, "900 K": 11}, "doping_at_that_power_factor_per_cm3": {"300 K": 1e+19, "600 K": 4e+19, "900 K": 7e+19}, "seebeck_coefficient_at_that_power_factor_microvolt_per_K": {"300 K": -130, "600 K": -135, "900 K": -137}, "gap_of_these_bands_eV": 3.09}, "ground_state": {"method": "r²SCAN", "program": "dft", "energy_above_hull_meV_per_atom": 10, "magnetic_order": "none"}, "notes_on_the_results": {"notes": ["The bands have a gap of 3.09 eV, against a gap of 3.10 eV without spin–orbit coupling.", "Within 0.3 eV of their bottom, the conduction bands have minima at Γ (one valley).", "A null Seebeck coefficient at one doping is where the Fermi level would lie over 0.5 eV beyond the gap, which wasn't calculated."]}, "run_times": {"this_property": ["r²SCAN+SOC single point with band energies, 3 runs (10 atoms, 48 k-points): from 9 s (bands at 29 k-points) to 16 s (bands at 65 k-points) on 16 vCPUs (AMD EPYC), summing to 35 s.", "BoltzTraP2, band interpolation and Boltzmann transport (10 atoms, 10 bands, 110 irreducible k-points): 6 s on 4 vCPUs (AMD EPYC).", "BoltzTraP2, band interpolation and search for valleys (10 atoms, 10 bands, 110 irreducible k-points): 3 s on 4 vCPUs (AMD EPYC).", "Together these used 9.9 vCPU-minutes."]}}